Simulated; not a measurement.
{"formula": "Ba3HfTi2O9", "space_group": "P-3m1", "property": "orbital make-up of the electronic states", "method": {"name": "r²SCAN, with Löwdin's projections of the states", "program": "our DFT code", "known_error": "In our tests on 61 crystals, our DFT code and VASP agreed within 0.05 eV on a centre and 1 point on a share nine times in ten, but another choice of orbitals often changes a share by 10 to 60% of itself, and typically moves a centre by 0.1 eV, or by 0.3 for an early metal's d and 0.7 for a metal's p."}, "notes": ["Our DFT code projects the states on free atoms' orbitals, made orthogonal by Löwdin's method, and our own script averages over energy, so counts and shares are approximate.", "A shell's centre is the mean energy of the middle 80% of its filled states, over all its element's atoms, and its marks are the means around their 10% and 90% points. Its count includes its share of the bonds, so a formally empty shell has one too.", "What a shell has below the lowest energy that is counted, as in the 2s bands of N, O and F, is left out, so its count can be short.", "Energies are from the valence-band top, and states are counted down to −12 eV, or −17 for Ba 5p. A shell may have gaps between its marks, so its centre is a mean and needn't be a level. Weight in a distant band can pull a mark far out, and the centre too.", "The shares of the highest filled and the lowest empty state are means over any states that are degenerate with them. Those within 0.3 eV can differ, since a flatter band nearby can outweigh that state.", "The rest of the states lies in shells that aren't named, such as most elements' outer s, or in no orbital, as between the atoms. Most metals' empty p shells aren't projected on, so their neighbours' counts and shares take in part of that weight.", "The empty d shell of Ba is projected on for the shares, and not for the counts.", "The d shell of Ba is wide enough to take in part of the neighbours' states, so its weight in the filled states can be too high.", "These states are calculated without spin–orbit coupling, which would split Ba 5p and Hf 5d.", "The remaining notes are on the crystal's structure and ground state.", "The gap in r²SCAN is typically 20 to 30% too narrow, by our tests."], "values": {"filled_shells": {"Ba 5p": {"electrons_per_atom": 5.9, "centre_eV": -10.2, "lower_mark_eV": -10.6, "upper_mark_eV": -8.5}, "Hf 5d": {"electrons_per_atom": 1.8, "centre_eV": -2.97, "lower_mark_eV": -5.7, "upper_mark_eV": -1.5}, "Ti 3d": {"electrons_per_atom": 2.0, "centre_eV": -2.89, "lower_mark_eV": -4.0, "upper_mark_eV": -1.6}, "O 2p": {"electrons_per_atom": 5.1, "centre_eV": -1.92, "lower_mark_eV": -3.7, "upper_mark_eV": -0.5}}, "shares_within_0.3_eV_of_the_valence_band_top_percent": {"O 2p": 96, "Ba 5d": 2, "the rest": 2}, "shares_within_0.3_eV_of_the_conduction_band_bottom_percent": {"Ti 3d": 82, "Hf 5d": 10, "O 2p": 4, "Ba 5d": 3, "the rest": 1}, "shares_of_the_highest_filled_state_percent": {"O 2p": 99, "the rest": 1}, "shares_of_the_lowest_empty_state_percent": {"Ti 3d": 81, "Hf 5d": 12, "Ba 5d": 5, "O 2p": 1}}, "structure": {"cell": {"a": 5.73, "c": 7.025}, "sites": [["Ba", "1a", 0, 0, 0], ["Ba", "2d", "1/3", "2/3", 0.3279], ["Hf", "1b", 0, 0, 0.5], ["Ti", "2d", "1/3", "2/3", 0.8366], ["O", "3e", 0.5, 0, 0], ["O", "6i", 0.1712, 0.8288, 0.6729]], "relaxed_in": "r²SCAN", "starting_structure": "a calculated one from the Alexandria database"}, "ground_state": {"method": "r²SCAN", "program": "our DFT code", "energy_above_hull_meV_per_atom": 8, "magnetic_order": "none"}, "notes_on_the_results": {"notes": ["The highest energy at which Ba 5p holds most of the states is −9.83 eV, and the next band begins 5.30 eV above that."]}, "run_times": {"this_property": ["Our DFT code, r²SCAN single point with density of states, 2 runs (15 atoms, 100 k-points, 968-point k-mesh for the density of states): 17 to 20 s each on 16 vCPUs (AMD EPYC).", "Of these, the runs added for the analysis of the shells (methods run: r²SCAN) used 5.3 vCPU-minutes.", "Of these, the runs added for the analysis of the band edges (methods run: r²SCAN) used 4.5 vCPU-minutes.", "A calculation may also rest on runs that weren't added for it."]}}